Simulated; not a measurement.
{"formula": "In3Sn3Se8", "space_group": "R-3m", "property": "electric field gradients and quadrupole couplings", "method": {"name": "r²SCAN+rVV10", "program": "dft", "known_error": "In our tests on 74 crystals, 83 quadrupole couplings of various elements lay typically 10% from the measured ones, and within 25% four times in five, though small ones can be far off."}, "notes": ["The gradients are for atoms at rest. Vzz is the tensor's principal value of largest size. A coupling is the size of eQVzz/h, for the isotope's tabulated quadrupole moment Q (Stone, IAEA, INDC(NDS)-0833, 2021). A site's number counts its element's sites in the structure's order.", "Spin–orbit coupling is left out, which can move the gradients at and beside In and Sn. In our tests it moved some heavy elements' by next to nothing, and Bi's in Bi₂Se₃ by over half."], "caution": "Some of these results are doubtful; see the notes after them.", "structure": {"cell": {"a": 8.093, "c": 21.034}, "sites": [["In", "3a", 0, 0, 0], ["In", "6c", 0, 0, 0.369], ["Sn", "9d", 0.5, 0, 0.5], ["Se", "6c", 0, 0, 0.2465], ["Se", "18h", 0.1581, 0.8419, 0.0801]], "relaxed_in": "r²SCAN+rVV10", "starting_structure": "a calculated one from the Alexandria database"}, "values": {"sites": {"In1": {"Vzz_1e21_V_per_m2": -0.84, "asymmetry": 0.0, "Vzz_axis": "along c", "isotope": "115In", "quadrupole_coupling_size_MHz": 15.7, "highest_NQR_line_MHz": 2.61}, "In2": {"Vzz_1e21_V_per_m2": -0.23, "asymmetry": 0.0, "Vzz_axis": "along c (towards a neighbouring Se)", "isotope": "115In", "quadrupole_coupling_size_MHz": 4.27, "highest_NQR_line_MHz": 0.711}, "Sn": {"Vzz_1e21_V_per_m2": 2.3, "asymmetry": 0.57}, "Se1": {"Vzz_1e21_V_per_m2": 23.2, "asymmetry": 0.0}, "Se2": {"Vzz_1e21_V_per_m2": 16.7, "asymmetry": 0.87}}}, "ground_state": {"method": "r²SCAN+rVV10", "program": "dft", "energy_above_hull_meV_per_atom": 108, "magnetic_order": "none"}, "notes_on_the_results": {"notes": ["At In1, a coarser mesh of k-points changes the gradient by 6%.", "At In2, a coarser mesh of k-points changes the gradient by 13%.", "By Löwdin's projections, In1's p orbital along the axis of Vzz holds 0.54 electrons, and the two across it 0.52 each on average; In2's p orbital along the axis of Vzz holds 0.51 electrons, and the two across it 0.53 each on average. These counts move charge from anions to cations, so they compare only between sites with like neighbours, and to about 0.03 electron. In our tests an imbalance of under 0.2 electron followed the gradient poorly.", "At Sn, Se1 and Se2, a coarser mesh of k-points may change the gradient by up to a quarter, or by 0.04 × 10²¹ V/m² where it is small.", "Where the asymmetry is near 1, Vzz's sign and axis say little."]}, "run_times": {"this_property": ["r²SCAN+rVV10 single point with electric field gradients, 2 runs (14 atoms): 16 s (6×6×6 k-mesh) and 28 s (8×8×8 k-mesh) on 16 vCPUs (Intel Xeon).", "r²SCAN+rVV10 single point (14 atoms, 6×6×6 k-mesh): 19 s on 16 vCPUs (Intel Xeon).", "Together these used 17 vCPU-minutes."]}}